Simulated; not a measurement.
{"formula": "BaIrAuBi2", "space_group": "P2_1/m", "property": "Mössbauer parameters", "of": {"nucleus": "197Au"}, "method": {"name": "r²SCAN+rVV10", "program": "dft", "known_error": "Those of linear gold(I) were 11 to 38% too small, and those of square-planar gold(III) up to 1.9 mm/s off, most of all where the measured one is near zero."}, "notes": ["Spin–orbit coupling is left out, which can move the gradients at and beside Ir, Au and Bi. In our tests it moved some heavy elements' by next to nothing, and Bi's in Bi₂Se₃ by over half."], "structure": {"cell": {"a": 4.957, "b": 4.916, "c": 10.847, "beta": 91.35}, "sites": [["Ba", "2e", 0.2374, 0.25, 0.2462], ["Ir", "2e", 0.2551, 0.25, 0.6112], ["Au", "2e", 0.7947, 0.25, 0.9997], ["Bi", "2e", 0.2872, 0.25, 0.8578], ["Bi", "2e", 0.7495, 0.25, 0.5008]], "relaxed_in": "r²SCAN+rVV10", "starting_structure": "a calculated one from the Open Quantum Materials Database"}, "values": {"sites": {"Au": {"isomer_shift_mm_per_s": null, "quadrupole_splitting_mm_per_s": -0.54, "Vzz_1e21_V_per_m2": -5.04, "asymmetry": 0.26, "Vzz_axis": "at 39° to its shortest bond (to Bi)"}}}, "ground_state": {"method": "r²SCAN+rVV10", "program": "dft", "energy_above_hull_meV_per_atom": 109, "magnetic_order": "none"}, "notes_on_the_results": {"notes": ["The parameters are for atoms at rest. Velocities are for the γ ray of 77.3 keV. The splitting has the sign of eQVzz, for the ground level's tabulated quadrupole moment Q of +547 mb (Stone, IAEA, INDC(NDS)-0833, 2021).", "At Au the isomer shift comes out as +2.38 mm/s.", "By Löwdin's projections in the DFT code, Au's d orbitals hold 9.72 electrons, and dxy + dx²−y² − (dxz + dyz)/2 − dz² is +0.01, with z along the axis of Vzz. These counts move charge from anions to cations, so they compare only between sites with like neighbours, and to about 0.03 electron. A positive imbalance makes Vzz more positive, but uneven p orbitals, which aren't counted, often outweigh it.", "The isomer shift is against a source in Pt, from the density at the nucleus by a straight line that is fitted to the measured shifts of 12 sites. It misses those by nearly a fifth of their range, so the shift isn't given as a value."]}, "run_times": {"this_property": ["r²SCAN+rVV10 single point with electric field gradients (10 atoms, 1,560 k-points): 67 s on 16 vCPUs (Intel Xeon).", "r²SCAN+rVV10 single point with electric field gradients on a coarser k-mesh as a check (10 atoms, 726 k-points): 1.8 min on 4 vCPUs (Intel Xeon).", "r²SCAN+rVV10 single point (10 atoms, 360 k-points): 38 s on 16 vCPUs (Intel Xeon).", "Together these used 35 vCPU-minutes."]}}